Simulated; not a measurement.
{"formula": "Ba4CdRu3O12", "space_group": "C2/m", "property": "band gap", "method": {"name": "HSE06, without phonons or spin–orbit coupling", "program": "dft", "known_error": "In our one test on a magnet of a 4d or 5d metal HSE06's gap was about 2 eV wider than the measured one, and in 44 magnetic insulators of 3d metals it missed by 0.7 eV on average."}, "notes": ["The least direct gap is taken within one spin.", "HSE06's band edges were sought on its k-mesh, at points where the ground state's bands lie at or near their edges, and where its own levels pointed to a narrower gap. So a place that symmetry doesn't fix is usually taken from those bands, and is only rough.", "Coordinates of k are in the reciprocal axes of the conventional cell.", "The remaining notes are on the crystal's structure and ground state.", "r²SCAN can choose the wrong magnetic order, or give one to a crystal that really has none."], "caution": "The crystal's structure or ground state is in some doubt; see the notes after the results.", "structure": {"cell": {"a": 10.226, "b": 5.876, "c": 10.41, "beta": 111.33}, "sites": [["Ba", "4i", 0.1295, 0, 0.3852], ["Ba", "4i", 0.2809, 0, 0.86], ["Cd", "2a", 0, 0, 0], ["Ru", "2d", 0, 0.5, 0.5], ["Ru", "4i", 0.4236, 0, 0.236], ["O", "4i", 0.2359, 0, 0.1111], ["O", "4i", 0.3782, 0, 0.6103], ["O", "8j", 0.0183, 0.2624, 0.8534], ["O", "8j", 0.1169, 0.2695, 0.6324]], "relaxed_in": "r²SCAN", "starting_structure": "a guess, made by putting other elements into another crystal's structure, and relaxing or resizing it with learned potentials"}, "values": {"band_gap_eV": 1.75, "gap_type": "indirect", "valence_top_at": "near k = (0, 0.5, 0.5)", "conduction_bottom_at": "zone-boundary point k = (1, 0, −0.5)", "least_direct_gap_eV": 1.78, "least_direct_gap_at": "zone-boundary point k = (0.5, 0.5, 0)"}, "ground_state": {"method": "r²SCAN", "program": "dft", "energy_above_hull_meV_per_atom": 10, "band_gap_eV": 0.62, "magnetic_order": "ferrimagnetic", "kind_of_order_is_decided_in_this_method": false}, "notes_on_the_results": {"notes": ["Both edges belong to the minority spin.", "The remaining notes are on the crystal's structure and ground state.", "The magnetic order is undecided, since most of the net moment is that of Ru spins, alone or in chains or layers, on which the other spins' couplings largely cancel, and no order was obtained that differs only in that these alternate.", "In its magnetic order, a distortion shifts atoms by up to 0.03 Å, which is averaged out in the structure that is given.", "The ground state leaves out spin–orbit coupling, which is strong on Ru, and can change or remove the moments, and with them the order and any gap."]}, "run_times": {"this_property": ["HSE06 single point with band energies (20 atoms, 24 k-points, bands at 4 k-points, spin-polarised): 2.2 min on 16 vCPUs (Intel Xeon)."]}}